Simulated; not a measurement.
{"formula": "Rb2NaTl3Cl6", "space_group": "C2/m", "property": "refractive index and optical absorption", "method": {"name": "r²SCAN+rVV10 by independent particles, moved to HSE06's gap, without excitons, local fields, phonons or spin–orbit coupling", "program": "dft", "known_error": "In our tests on 54 crystals with direct gaps over 1.2 eV, it missed the refractive index measured below the gap by 3% on average, while Abbe numbers were about a quarter too high, and absorption near the edge was often only half the measured."}, "notes": ["If p, d or f levels of Tl form a band edge, spin–orbit coupling mixes them, which can shrink the spread between polarisations.", "The onsets share the error of HSE06's gap. In our tests on ten halides of Tl or Pb, HSE06 without spin–orbit coupling missed the measured gap by 0.3 eV on average, either way.", "In our tests on five halides of Tl or Pb, HSE06's gap with the coupling was 0.4 to 1.0 eV narrower than the measured one.", "Coordinates of k are in the reciprocal axes of the conventional cell.", "The remaining notes are on the crystal's structure and ground state.", "Without spin–orbit coupling, the gap in r²SCAN+rVV10 of a halide of Tl or Pb is typically about 10% too narrow.", "With spin–orbit coupling a gap in r²SCAN+rVV10 is usually too narrow, so it needn't be nearer the real one than the gap without."], "caution": "Some of these results are doubtful; see the notes after them.", "values": {"refractive_index_at_long_wavelengths": 1.82, "electronic_permittivity": 3.32, "refractive_index_at_589_nm": 1.87, "birefringence_at_long_wavelengths": 0.007, "birefringence_at_589_nm": 0.008, "abbe_number": 26, "onset_of_direct_absorption_at_1_per_μm_eV": 4.63, "onset_above_band_gap_eV": 0.15, "onset_of_direct_absorption_at_10_per_μm_eV": 5.12, "direct_absorption_at_589_nm_per_μm": 0, "efficiency_of_an_ideal_solar_cell_0.5_μm_thick_by_direct_absorption_percent": 0.0}, "structure": {"cell": {"a": 7.759, "b": 13.248, "c": 7.693, "beta": 109.15}, "sites": [["Rb", "4g", 0, 0.3361, 0], ["Na", "2a", 0, 0, 0], ["Tl", "2d", 0, 0.5, 0.5], ["Tl", "4h", 0, 0.1728, 0.5], ["Cl", "4i", 0.2196, 0, 0.7453], ["Cl", "8j", 0.2242, 0.1492, 0.2297]], "relaxed_in": "r²SCAN+rVV10", "starting_structure": "a calculated one from the Alexandria database"}, "ground_state": {"method": "r²SCAN+rVV10", "program": "dft", "energy_above_hull_meV_per_atom": 37, "magnetic_order": "none"}, "notes_on_the_results": {"notes": ["Every transition is moved up by 0.63 eV, which makes the least direct gap 4.50 eV, as in HSE06. That is also its band gap, to within 0.02 eV.", "The transition across r²SCAN+rVV10's least direct gap, at the zone-boundary point k = (0, 0, 0.5), is allowed: its Kane energy 2|p|²/m is 1.29 eV, as a mean over polarisations.", "Some polarisation reaches 1 per μm at 4.52 eV, and at 5.00 eV all of them do, a spread of 0.49 eV. The first polarisation lies perpendicular to the ab plane and the last along b, 90° apart.", "Up to 11 eV, the mean ε₂, smoothed by 0.1 eV, has peaks of 5.7 at 6.4 eV, 4.6 at 7.3 eV, 2.9 at 9.2 eV and 2.5 at 10.4 eV.", "Spin–orbit coupling, which is left out, narrows the least direct gap by 0.17 eV, and may move the onsets by as much."]}, "run_times": {"this_property": ["HSE06 single point with band energies (12 atoms, 20 k-points, bands at 5 k-points): 23 s on 16 vCPUs (Intel Xeon).", "r²SCAN+rVV10 single point with independent-particle optics (12 atoms, 60 k-points, 120 bands, k·p interpolation between the k-points): 2.1 min on 4 vCPUs (Intel Xeon).", "r²SCAN+rVV10 single point with independent-particle optics (12 atoms, 60 k-points, 1 k-point for the optics, 32 empty bands): 56 s on 4 vCPUs (Intel Xeon).", "Together these used 18 vCPU-minutes."]}}